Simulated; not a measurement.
{"title": "Electromigration barriers: the Al adatom on Cu2Al3(10-10)", "crystal": {"formula": "Cu2Al3", "structure": "D513", "space group": "P-3m1 (164)", "r²SCAN conventional cell's edges in Å, and its angles": [4.102, 4.102, 4.992, 90.0, 90.0, 120.0]}, "face": "An ideal cut, bare and relaxed, with no search for a reconstruction or segregation. It has Al and Cu outermost. Of this plane's 3 ideal cuts it's the lowest in r²SCAN, at the exact composition. Those cuts are all between whole layers. A face with only part of its top layer wasn't among them, and can be lower.", "method": "Plane-wave PAW DFT, in a periodic slab of 84 atoms, 8.3 Å thick, with its lowest layers held, about 15 Å of vacuum and a dipole correction, at the perfect crystal's lattice at 0 K, with no spin–orbit coupling or zero-point energy. The learned potential PET-MAD proposed the starting structures, and gives none of the values. Structures and vibrations are r²SCAN's, without spin, with 0.25 eV of Gaussian smearing and k-points about 0.26 Å⁻¹ apart. Energies are single points on an interpolated mesh that is twice as fine, extrapolated from 0.15 eV of smearing to none, each with a search for lower electronic and magnetic states at 0.31 Å⁻¹. PBEsol and RPBE take those structures, scaled to their own volumes of the crystal. The smooth cutoff's middle is 450 eV in r²SCAN and 360 eV in the others.", "lab_check": "This method missed its lab check. The main method differed from 11 measured barriers of a metal's own adatom, on faces of Al, Cu, Ir, Rh and W, by 22% on average (9 too high), and gave no value for 1 more. Our limit for passing is 20%. Vacancies, formation energies and compounds' faces are unchecked.", "our_tests": "In r²SCAN, on pure metals, larger slabs moved 47 defects' easiest barriers on average by 5% of their mean size (0.29 eV at most, and 8 by over 10%), their formation energies by 10% (0.22 eV, and 22), and 39 activation energies by 4% (0.28 eV, and 7). Denser k-points moved barriers and activation energies by under 1% on average, and δD's prefactor by up to twofold. Compounds' faces weren't tested so. A search can miss a lower form or route. ", "about": "As this defect travels it carries 1 Al atom with it. A migration barrier is the highest saddle of the lowest route found on which the defect advances without end, over the lowest form that has the same atoms, which needn't lie on that route. How much it carries depends on its number too, so the activation energy adds its formation energy, with atoms taken from or given to the bulk. That is an effective energy at 300 °C, with the chemical potentials that the bulk's single defects set at the exact composition. δD is its number per area in equilibrium, with its vibrations' entropy, times its diffusion coefficient and an atom's volume, on a terrace with no steps or thermal expansion. Neither δD nor the activation energy is given where it forms for under 0.15 eV in this slab, since a face with so cheap a defect wouldn't stay as it was cut. Rates are from classical harmonic transition-state theory, with the forms in equilibrium with each other, and are poor for barriers under about 0.15 eV. All methods use r²SCAN's vibrations of all the free atoms, in which any mode under 0.6 THz counts as that, but for a saddle's unstable one. Diffusion is that of a walk on the listed hops. A hop with no prefactor of its own takes that of r²SCAN's limiting one, and a form with no vibrations of its own takes the entropy of r²SCAN's lowest. The walk's count of parallel paths can be threefold off. The temperatures stand for a working chip, an accelerated test and the hottest step in making its wiring, at zero pressure. The current's force isn't calculated here. Lengths are in Å, volumes in Å³, charges in e and moments in μB. Directions have three indices. Bader charges are rough, and are left out where the program found their basins unstable.", "search": {"about": "The potential tried the extra atom's hops, alone and in exchange with a neighbour. The defect could have at most two further misplaced atoms or empty sites, within about 5 Å, and no deeper than 1.6 Å. That width left out its displaced neighbours. A second search, from another seed, went on from the first. It sought no saddle over 7 eV. r²SCAN screened the likely hops by single points, and refined the lowest routes by climbing-image elastic bands.", "on the potential": {"forms": 6, "elastic bands": 35}, "in r²SCAN": {"single points": 16, "relaxations": 1, "elastic bands": 2}}, "effective formation energy of its lowest form, eV": {"RPBE": -0.03}, "supercell": [[12.3051, 0.0, 0.0], [0.0, 9.9833, 0.0], [0.0, 0.0, 23.0]], "top layers of the clean face, in r²SCAN": {"Al": {"mean Bader charge": 1.26}, "Cu": {"mean Bader charge": -1.68}}, "forms, with energies over each method's lowest": [{"form": 1, "energy, eV": {"r²SCAN": 0.0, "PBEsol": 0.0, "RPBE": 0.0}, "in r²SCAN": {"parts": [{"part": "Al adatom", "height over the top": 1.15, "straight beneath": "Al, 7.1 down", "neighbours": {"Cu": "2 at 2.45, 1 at 2.57", "Al": "2 at 2.83, 1 at 2.87"}, "Bader charge": 0.81}], "structure": {"elements, in order": "Al18Cu12Al31Cu24", "positions": [[2.0509, 1.7482, 6.5], [0.0, 3.2434, 7.6841], [2.0509, 0.0, 8.8681], [2.0509, 6.7399, 6.5], [0.0, 8.2351, 7.6841], [2.0509, 4.9917, 8.8681], [6.1526, 1.7482, 6.5], [4.1017, 3.2434, 7.6841], [6.1526, 0.0, 8.8681], [6.1526, 6.7399, 6.5], [4.1017, 8.2351, 7.6841], [6.1526, 4.9917, 8.8681], [10.2543, 1.7482, 6.5], [8.2034, 3.2434, 7.6841], [10.2543, 0.0, 8.8681], [10.2543, 6.7399, 6.5], [8.2034, 8.2351, 7.6841], [10.2543, 4.9917, 8.8681], [2.0509, 4.1946, 6.5], [0.0, 0.797, 7.6841], [2.0509, 9.1863, 6.5], [0.0, 5.7887, 7.6841], [6.1526, 4.1946, 6.5], [4.1017, 0.797, 7.6841], [6.1526, 9.1863, 6.5], [4.1017, 5.7887, 7.6841], [10.2543, 4.1946, 6.5], [8.2034, 0.797, 7.6841], [10.2543, 9.1863, 6.5], [8.2034, 5.7887, 7.6841], [-0.0292, 1.767, 10.0465], [2.0508, 3.2128, 11.2265], [-0.011, -0.008, 12.4607], [2.0508, 1.7826, 13.6861], [0.0627, 3.2652, 14.8336], [-0.0102, 6.7618, 10.0412], [2.0509, 8.2162, 11.308], [-0.0407, 5.0273, 12.4836], [2.0508, 6.7395, 13.6791], [0.0258, 8.2127, 14.7775], [4.1309, 1.7669, 10.0466], [6.163, 3.2421, 11.3884], [4.1127, -0.0078, 12.4608], [6.1451, 1.7747, 13.8048], [4.039, 3.2651, 14.8332], [4.1119, 6.7618, 10.0412], [6.1547, 8.2289, 11.3805], [4.1422, 5.027, 12.4834], [6.1619, 6.7558, 13.7811], [4.0759, 8.2127, 14.7775], [8.2034, 1.7843, 10.0532], [10.2438, 3.2422, 11.3882], [8.2034, 0.0118, 12.5066], [10.2617, 1.7748, 13.8044], [8.2034, 3.2375, 14.8423], [8.2034, 6.7763, 10.0502], [10.2521, 8.2288, 11.3807], [8.2034, 5.0045, 12.5114], [10.2449, 6.7556, 13.7813], [8.2035, 8.2288, 14.8526], [2.0509, 4.9537, 15.9219], [-0.0194, 4.2393, 10.1016], [2.0509, 0.7483, 11.2446], [2.0508, 4.2369, 13.4491], [0.0352, 0.7475, 14.7079], [-0.0056, 9.2227, 10.1042], [2.0508, 5.7511, 11.2389], [2.0508, 9.2646, 13.7192], [0.018, 5.7374, 14.8026], [4.1211, 4.2393, 10.1015], [6.1569, 0.7807, 11.2708], [6.1448, 4.277, 13.7965], [4.0663, 0.7476, 14.7081], [4.1073, 9.2227, 10.1042], [6.1677, 5.7677, 11.2561], [6.1402, 9.2733, 13.7937], [4.0839, 5.7374, 14.8023], [8.2034, 4.2521, 10.1423], [10.2499, 0.7808, 11.2708], [10.262, 4.2769, 13.7968], [8.2036, 0.7399, 14.7465], [8.2034, 9.2398, 10.1411], [10.2391, 5.7677, 11.2561], [10.2668, 9.2732, 13.7937], [8.2033, 5.7334, 14.7534]]}}}], "hops, with energies likewise": [{"hop": 1, "from form": 1, "to form": 1, "moves": ["Al goes 4.99 Å"], "saddle, eV": {"r²SCAN": 0.69, "PBEsol": 0.7, "RPBE": 0.5}, "r²SCAN Vineyard prefactor from form 1, THz": 4.8}, {"hop": 2, "from form": 1, "to form": 1, "moves": ["Al goes 2.92 Å, from Al's site to off the sites", "Al goes 2.92 Å, from off the sites to Al's site"], "saddle, eV": {"r²SCAN": 1.18, "PBEsol": 1.13, "RPBE": 0.96}, "r²SCAN Vineyard prefactor from form 1, THz": 45.0}], "directions": {"along [010]": {"the hops in one period of r²SCAN's route, each in some orientation and sense": [2], "limiting hop": {"r²SCAN": 2, "PBEsol": 2, "RPBE": 2}, "migration barrier, eV": {"r²SCAN": 1.18, "PBEsol": 1.13, "RPBE": 0.96, "spread": "0.22 eV, or 20% of their mean size"}, "rates": {"r²SCAN unstable mode, i THz": 0.7, "r²SCAN Vineyard prefactor from form 1, in the fixed cell, THz": 45.0, "log10 of the passages over one such saddle each way, per second, over the number of defects in the lowest form": {"100 °C": {"r²SCAN": -2.2, "PBEsol": -1.6, "RPBE": 0.7, "spread": 2.9}, "300 °C": {"r²SCAN": 3.3, "PBEsol": 3.7, "RPBE": 5.2, "spread": 1.9}, "400 °C": {"r²SCAN": 4.8, "PBEsol": 5.2, "RPBE": 6.5, "spread": 1.7}}}, "log10 of the defect's own diffusion coefficient at 300 °C, in cm²/s": {"r²SCAN": -11.5, "PBEsol": -11.0, "RPBE": -9.5}, "limiting saddle, in r²SCAN": {"moving atoms": [{"element": "Al", "off the straight line": 0.85, "neighbours": {"Cu": "1 at 2.43, 1 at 2.66, 1 at 2.75", "Al": "1 at 2.58, 1 at 2.67, 1 at 2.80"}, "Bader charge": 0.6}, {"element": "Al", "off the straight line": 0.85, "neighbours": {"Cu": "1 at 2.43, 1 at 2.66, 1 at 2.74", "Al": "1 at 2.58, 1 at 2.67, 1 at 2.80"}, "Bader charge": 0.61}], "structure": {"elements, in order": "Al18Cu12Al31Cu24", "positions": [[2.0509, 1.7482, 6.5], [0.0, 3.2434, 7.6841], [2.0509, 0.0, 8.8681], [2.0509, 6.7399, 6.5], [0.0, 8.2351, 7.6841], [2.0509, 4.9917, 8.8681], [6.1526, 1.7482, 6.5], [4.1017, 3.2434, 7.6841], [6.1526, 0.0, 8.8681], [6.1526, 6.7399, 6.5], [4.1017, 8.2351, 7.6841], [6.1526, 4.9917, 8.8681], [10.2543, 1.7482, 6.5], [8.2034, 3.2434, 7.6841], [10.2543, 0.0, 8.8681], [10.2543, 6.7399, 6.5], [8.2034, 8.2351, 7.6841], [10.2543, 4.9917, 8.8681], [2.0509, 4.1946, 6.5], [0.0, 0.797, 7.6841], [2.0509, 9.1863, 6.5], [0.0, 5.7887, 7.6841], [6.1526, 4.1946, 6.5], [4.1017, 0.797, 7.6841], [6.1526, 9.1863, 6.5], [4.1017, 5.7887, 7.6841], [10.2543, 4.1946, 6.5], [8.2034, 0.797, 7.6841], [10.2543, 9.1863, 6.5], [8.2034, 5.7887, 7.6841], [-0.0292, 1.7703, 10.0503], [2.0404, 3.2352, 11.2389], [0.0148, -0.0062, 12.4902], [2.0323, 1.7661, 13.5791], [0.0973, 3.2203, 14.9263], [0.0054, 6.7714, 10.0432], [2.0626, 8.2222, 11.3976], [-0.0582, 5.0018, 12.4873], [2.0837, 6.7368, 13.8037], [0.0024, 8.2104, 14.8023], [4.1016, 1.7686, 10.0246], [6.163, 3.2353, 11.2385], [4.1018, 0.0603, 12.556], [6.1709, 1.7666, 13.5791], [5.3952, 3.3256, 15.6001], [4.1018, 6.7729, 10.0564], [6.1409, 8.2223, 11.3975], [4.1017, 4.9674, 12.465], [6.12, 6.7369, 13.8035], [4.1019, 8.2122, 14.7838], [8.2328, 1.7703, 10.0503], [10.2543, 3.2261, 11.4223], [8.1887, -0.006, 12.4901], [10.2544, 1.7691, 13.8721], [8.1069, 3.2203, 14.9263], [8.1982, 6.7714, 10.0431], [10.2543, 8.2248, 11.3686], [8.2619, 5.002, 12.4872], [10.2544, 6.7481, 13.7669], [8.2013, 8.2105, 14.8019], [2.8137, 3.3236, 15.5974], [-0.022, 4.2406, 10.1218], [2.0621, 0.7603, 11.2218], [2.0005, 4.3093, 13.535], [0.0447, 0.7267, 14.7267], [0.0051, 9.2312, 10.1233], [2.0386, 5.7602, 11.2656], [2.0655, 9.2519, 13.7969], [0.0017, 5.7253, 14.7322], [4.1017, 4.2451, 10.0816], [6.1414, 0.7604, 11.2217], [6.2032, 4.3096, 13.5344], [4.1022, 1.0415, 14.7922], [4.1017, 9.2412, 10.1548], [6.165, 5.7602, 11.2656], [6.1381, 9.2521, 13.7969], [4.1022, 5.498, 14.7732], [8.2254, 4.2406, 10.1217], [10.2543, 0.7656, 11.2984], [10.2544, 4.2562, 13.8875], [8.1587, 0.7268, 14.7265], [8.1983, 9.2313, 10.1233], [10.2544, 5.7715, 11.2463], [10.2544, 9.2661, 13.7579], [8.2019, 5.7254, 14.7322]]}}}, "across [010]": {"the hops in one period of r²SCAN's route, each in some orientation and sense": [1], "limiting hop": {"r²SCAN": 1, "PBEsol": 1, "RPBE": 1}, "migration barrier, eV": {"r²SCAN": 0.69, "PBEsol": 0.7, "RPBE": 0.5, "spread": "0.20 eV, or 31% of their mean size"}, "rates": {"r²SCAN unstable mode, i THz": 2.3, "r²SCAN Vineyard prefactor from form 1, in the fixed cell, THz": 4.8, "log10 of the passages over one such saddle each way, per second, over the number of defects in the lowest form": {"100 °C": {"r²SCAN": 3.4, "PBEsol": 3.3, "RPBE": 5.9, "spread": 2.6}, "300 °C": {"r²SCAN": 6.6, "PBEsol": 6.5, "RPBE": 8.3, "spread": 1.8}, "400 °C": {"r²SCAN": 7.5, "PBEsol": 7.5, "RPBE": 8.9, "spread": 1.4}}}, "log10 of the defect's own diffusion coefficient at 300 °C, in cm²/s": {"r²SCAN": -8.0, "PBEsol": -8.1, "RPBE": -6.3}, "limiting saddle, in r²SCAN": {"moving atoms": [{"element": "Al", "off the straight line": 0.24, "neighbours": {"Al": "2 at 2.55, 1 at 2.87", "Cu": "1 at 2.76"}, "Bader charge": -0.03}], "structure": {"elements, in order": "Al18Cu12Al31Cu24", "positions": [[2.0509, 1.7482, 6.5], [0.0, 3.2434, 7.6841], [2.0509, 0.0, 8.8681], [2.0509, 6.7399, 6.5], [0.0, 8.2351, 7.6841], [2.0509, 4.9917, 8.8681], [6.1526, 1.7482, 6.5], [4.1017, 3.2434, 7.6841], [6.1526, 0.0, 8.8681], [6.1526, 6.7399, 6.5], [4.1017, 8.2351, 7.6841], [6.1526, 4.9917, 8.8681], [10.2543, 1.7482, 6.5], [8.2034, 3.2434, 7.6841], [10.2543, 0.0, 8.8681], [10.2543, 6.7399, 6.5], [8.2034, 8.2351, 7.6841], [10.2543, 4.9917, 8.8681], [2.0509, 4.1946, 6.5], [0.0, 0.797, 7.6841], [2.0509, 9.1863, 6.5], [0.0, 5.7887, 7.6841], [6.1526, 4.1946, 6.5], [4.1017, 0.797, 7.6841], [6.1526, 9.1863, 6.5], [4.1017, 5.7887, 7.6841], [10.2543, 4.1946, 6.5], [8.2034, 0.797, 7.6841], [10.2543, 9.1863, 6.5], [8.2034, 5.7887, 7.6841], [-0.0068, 1.7777, 10.0482], [2.0509, 3.2375, 11.3484], [-0.0156, 0.0095, 12.4627], [2.051, 1.7748, 13.7377], [0.0083, 3.2276, 14.7929], [-0.0178, 6.766, 10.0377], [2.0509, 8.2348, 11.2692], [-0.0042, 4.9935, 12.4798], [2.051, 6.7736, 13.6193], [-0.0789, 8.22, 14.7566], [4.1086, 1.7778, 10.0482], [6.1495, 3.2339, 11.3787], [4.1174, 0.0095, 12.4628], [6.1621, 1.7603, 13.7845], [4.0936, 3.2276, 14.7929], [4.1196, 6.766, 10.0377], [6.1659, 8.2269, 11.3557], [4.106, 4.9934, 12.4798], [6.1673, 6.7392, 13.7537], [4.1807, 8.22, 14.7566], [8.2035, 1.7785, 10.0506], [10.2574, 3.2339, 11.3788], [8.2035, 0.0257, 12.4851], [10.245, 1.7603, 13.7846], [8.2035, 3.2254, 14.8603], [8.2035, 6.7671, 10.0468], [10.241, 8.2269, 11.3557], [8.2035, 4.969, 12.4993], [10.2397, 6.7391, 13.7537], [8.2035, 8.2143, 14.8255], [2.0509, 8.1101, 16.1625], [0.0002, 4.2401, 10.1195], [2.0509, 0.7684, 11.2699], [2.0509, 4.2782, 13.7506], [0.02, 0.7387, 14.7158], [-0.0097, 9.235, 10.0977], [2.0509, 5.7642, 11.2369], [2.0509, 9.2742, 13.6553], [0.049, 5.7372, 14.7223], [4.1016, 4.2402, 10.1196], [6.155, 0.7728, 11.2609], [6.1492, 4.2647, 13.7847], [4.082, 0.7388, 14.7158], [4.1115, 9.235, 10.0978], [6.1517, 5.7632, 11.2644], [6.1697, 9.2694, 13.7484], [4.0529, 5.7373, 14.7224], [8.2034, 4.2425, 10.1348], [10.2519, 0.7728, 11.2609], [10.2578, 4.2646, 13.7847], [8.2035, 0.7282, 14.7387], [8.2034, 9.2372, 10.1248], [10.2552, 5.7632, 11.2644], [10.2372, 9.2694, 13.7483], [8.2035, 5.7178, 14.7384]]}}}}, "for reference, copper's adatom on (111), calculated alike": {"migration barrier, eV": {"r²SCAN": 0.05, "PBEsol": 0.05, "RPBE": 0.05}, "activation energy, with its formation, eV": {"r²SCAN": 0.94, "PBEsol": 0.99, "RPBE": 0.75}}, "doubts": ["Some of these results are doubtful; see the notes after them."], "notes_on_the_results": {"doubts": ["In r²SCAN the Al adatom on (10-10) forms for under 0.15 eV, so in equilibrium this face wouldn't stay as it was cut.", "In r²SCAN the Cu vacancy on (10-10) forms for under 0.15 eV, so in equilibrium this face wouldn't stay as it was cut."]}, "run_times": ["r²SCAN relaxation of the crystal, and its stresses in each functional, in the DFT code (5 atoms): 95 s on 16 vCPUs (AMD EPYC).", "r²SCAN relaxation of the clean face in the DFT code (14 atoms): 13 s on 16 vCPUs (AMD EPYC).", "r²SCAN relaxation, 2 runs (84 to 85 atoms): 8 to 9 s each on one H100.", "r²SCAN single point, with a search for lower electronic states, in the DFT code, 4 runs (84 to 85 atoms): 20 to 24 s each on one H100.", "PBEsol single point, with a search for lower electronic states, in the DFT code, 4 runs (84 to 85 atoms): 14 to 24 s each on one H100.", "RPBE single point, with a search for lower electronic states, in the DFT code, 4 runs (84 to 85 atoms): 13 to 17 s each on one H100.", "r²SCAN vibrations in the DFT code (84 atoms): 51 s on one H100.", "search for forms and paths on a learned potential, 2 runs (85 atoms): 357 to 455 s each on 16 vCPUs (AMD EPYC).", "r²SCAN single points on proposed structures in the DFT code, 3 runs (85 atoms): 11 to 21 s each on one H100.", "r²SCAN climbing-image elastic band in the DFT code, 2 runs (85 atoms): 885 to 907 s each on 16 vCPUs (Intel Xeon).", "r²SCAN vibrations, for some of the atoms, in the DFT code, 9 runs (85 atoms): 75 to 95 s each on one H100."]}